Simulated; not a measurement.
{"formula": "Fe2Co4Zn2C", "space_group": "I4/mmm", "property": "band gap", "method": {"name": "HSE06, without phonons or spin–orbit coupling", "program": "dft", "known_error": "In our tests HSE06 closed several narrow gaps, of up to 0.3 eV, and an optical one of 0.75 eV. A zero can also be false where the real crystal has a lower symmetry."}, "notes": ["The remaining notes are on the crystal's structure and ground state.", "r²SCAN puts the magnetic metals Cr, Fe and Co too low in energy beside many of their compounds, so one that has been made can seem unstable, most of all where that element is among its competing phases.", "r²SCAN can give a metal moments that are too large, or that the real one lacks, and can choose the wrong order."], "structure": {"cell": {"a": 5.557, "c": 6.417}, "sites": [["Fe", "4e", 0, 0, 0.2956], ["Co", "8h", 0.2443, 0.2443, 0], ["Zn", "4d", 0, 0.5, 0.25], ["C", "2a", 0, 0, 0]], "relaxed_in": "r²SCAN", "starting_structure": "a calculated one from the Alexandria database"}, "values": {"band_gap_eV": 0.0}, "ground_state": {"method": "r²SCAN", "program": "dft", "energy_above_hull_meV_per_atom": 147, "band_gap_eV": 0.0, "magnetic_order": "ferromagnetic"}, "notes_on_the_results": {"notes": ["Neither spin has a gap at the Fermi level in HSE06."]}, "run_times": {"this_property": ["HSE06 single point with band energies (9 atoms, 6×6×6 k-mesh, bands at 5 k-points, spin-polarised): 49 s on 16 vCPUs (AMD EPYC).", "HSE06 single point (9 atoms, 6×6×6 k-mesh, spin-polarised): 40 s on 16 vCPUs (AMD EPYC).", "Together these used 24 vCPU-minutes."]}}